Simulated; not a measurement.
{"formula": "Cs2Nd2PaS6", "space_group": "C2/m", "property": "refractive index and optical absorption", "method": {"name": "r²SCAN+rVV10 by independent particles, moved to HSE06's gap, without excitons, local fields, phonons or spin–orbit coupling", "program": "our DFT code", "known_error": "We have no test on magnets or with 4f electrons held in the core, and in our tests on 54 other crystals with direct gaps over 1.2 eV, it missed the refractive index measured below the gap by 3% on average."}, "notes": ["Spin–orbit coupling, which is left out, splits a partly filled f shell, and may change the gap and this spectrum markedly.", "The onsets share the error of HSE06's gap. We have no test on such magnets, and in our tests on four magnetic dioxides of actinides HSE06 missed the measured gap by 0.3 eV on average.", "Coordinates of k are in the reciprocal axes of the conventional cell.", "The remaining notes are on the crystal's structure and ground state.", "Few compounds of Pa have been made, so a missing competing phase is likelier than usual.", "Nd is calculated as trivalent, with its 4f electrons held in the core, so their moment and levels are left out. Its PAW file is pslibrary's, regenerated with an added f projector that was set by agreement with VASP.", "A partly filled 5f shell has several states in r²SCAN, and a calculation can end in one that is up to 0.1 eV per atom above the lowest, with another gap and another ranking of the magnetic orders.", "r²SCAN puts the filled 5f levels of protactinium too high and the empty ones too low, so the real gap may be much wider than r²SCAN's.", "The ground state's values with spin–orbit coupling are our DFT code's without it, plus the changes that VASP finds in r²SCAN, since our DFT code can't add it with our PAW files that hold 4f electrons in the core.", "r²SCAN+rVV10 can choose the wrong magnetic order, or give one to a crystal that really has none."], "caution": "Some of these results are doubtful; see the notes after them.", "structure": {"cell": {"a": 7.18, "b": 12.393, "c": 8.524, "beta": 106.64}, "sites": [["Cs", "4g", 0, 0.1697, 0], ["Nd", "4h", 0, 0.3339, 0.5], ["Pa", "2c", 0, 0, 0.5], ["S", "4i", 0.2583, 0, 0.3176], ["S", "8j", 0.2224, 0.1617, 0.6823]], "relaxed_in": "r²SCAN+rVV10", "starting_structure": "a calculated one from the Alexandria database"}, "values": {"refractive_index_at_long_wavelengths": 2.11, "electronic_permittivity": 4.46, "refractive_index_at_589_nm": 2.32, "refractive_index_at_589_nm_by_polarisation": {"nearly perpendicular to the ab plane": 2.04, "at 9° from a": 2.35, "along b": 2.58}, "birefringence_at_long_wavelengths": 0.169, "birefringence_at_589_nm": 0.545, "abbe_number": null, "onset_of_direct_absorption_at_1_per_μm_eV": 1.9, "onset_above_band_gap_eV": 0.07, "onset_of_direct_absorption_at_10_per_μm_eV": 2.11, "direct_absorption_at_589_nm_per_μm": 9.8, "efficiency_of_an_ideal_solar_cell_0.5_μm_thick_by_direct_absorption_percent": 21.4}, "ground_state": {"method": "r²SCAN+rVV10", "program": "our DFT code", "energy_above_hull_meV_per_atom": 19, "magnetic_order_without_4f_moments": "ferromagnetic", "kind_of_order_is_decided_in_this_method": false}, "notes_on_the_results": {"notes": ["Every transition is moved up by 1.26 eV, which makes the least direct gap 1.84 eV, as in HSE06. That is also its band gap, to within 0.02 eV.", "The transition across r²SCAN+rVV10's least direct gap, at the zone-boundary point k = (0, 1, 0), is weak: its Kane energy 2|p|²/m is 0.04 eV, as a mean over polarisations. The first transition at that point whose mean Kane energy is 1 eV or more lies 2.62 eV higher.", "Some polarisation reaches 1 per μm at 1.86 eV, and at 2.06 eV all of them do, a spread of 0.20 eV. The first polarisation lies at 7° from a and the last nearly perpendicular to the ab plane, 81° apart.", "Up to 9 eV, the mean ε₂, smoothed by 0.1 eV, has peaks of 1.3 at 2.1 eV, 5.8 at 4.9 eV and 7.4 at 8.1 eV.", "Light of 589 nm lies above the direct gap, so the index there is the real part of a complex one, which we haven't tested and which can change fast with the wavelength. The mean index doesn't rise from 656 nm to 486, where it is 2.35 and 2.12, so it has no Abbe number.", "Sunlight (AM1.5G) offers 18.7 mA/cm² above the band gap of 1.83 eV, of which a film 500 nm thick on a mirror, with no reflection at its front, absorbs 15.2. With only the radiative loss of a perfect absorber with that gap, a film's efficiency would be 21.4%. That is as uncertain as the absorption near the edge.", "The shift exceeds the gap that it corrects, so the strength of the absorption near the edge is uncertain. Where that absorption is strong, the index is uncertain too, even at long wavelengths. In a magnet one shift for all transitions is crude, and those within an ion's own shell, which colour many such crystals, are missing. With Pa, spin–orbit coupling could lower the edge by anything from almost nothing to about 1.2 eV, and no value from this spectrum is corrected for that. If p, d or f levels of Pa form a band edge, spin–orbit coupling mixes them, which can brighten a weak or forbidden transition, though not one that parity forbids, and can shrink the spread between polarisations. The 4f electrons of Nd are held in the core, so every transition from or to them is missing, and the real crystal can absorb light below these onsets. r²SCAN+rVV10 misplaces the f levels of Pa, so the transitions from or to them are unreliable.", "The remaining notes are on the crystal's structure and ground state.", "The ground state's moments on protactinium are the spins alone, without the orbital moments that spin–orbit coupling brings. The real moments on protactinium, and their order, may be quite different, or they may vanish.", "The magnetic order is undecided, since the lowest states are too close to rank with confidence.", "The ground state's band edges weren't searched for again with spin–orbit coupling, so its gap with that may be too wide."]}, "run_times": {"this_property": ["Our DFT code, HSE06 single point with band energies, 2 runs (11 atoms, 3×3×3 k-mesh, bands at 6 k-points, spin-polarised): 3.1 to 6.8 min each on 16 vCPUs.", "Our DFT code, PBEsol+U single point, 2 runs (11 atoms, 8 k-points, spin-polarised): 16 to 35 s each on 4 vCPUs (Intel Xeon).", "Our DFT code, PBEsol+U search for the lowest filling of the orbitals (11 atoms, 8 k-points, spin-polarised, light settings): 35 s on 4 vCPUs (Intel Xeon).", "Our DFT code, r²SCAN+rVV10 single point with independent-particle optics, 2 runs (11 atoms, 108 k-points, spin-polarised): 48 s (1 k-point for the optics, 41 empty bands) and 12 min (85 empty bands, k·p interpolation between the k-points) on 16 vCPUs (Intel Xeon).", "Together these used 6.1 vCPU-hours."]}}